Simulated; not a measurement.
{"formula": "ZnCr5Se8", "space_group": "F-43m", "property": "plasma frequency and Fermi velocity", "method": {"name": "r²SCAN", "program": "The DFT code and BoltzTraP2 26.3.1", "known_error": "In our tests on 28 metals, its plasma frequencies missed the measured ones by 13% in the median and were mostly too high, most of all in the magnets Fe and FeSn, at 1.7 and 2.6 times the measured."}, "notes": ["BoltzTraP2 interpolated the bands from 35 irreducible k-points. The sums over the Fermi surface are at 300 K, without spin–orbit coupling. The plasma frequency is Drude's, unscreened. All electrons are taken to have one mean free path λ, which isn't calculated. Correlations that make electrons heavier are left out.", "These are the figures of the magnetic order that is given, and can change much with that order.", "The remaining notes are on the crystal's structure and ground state.", "Without a U, r²SCAN can turn an insulating sulfide or selenide with moments into a metal, as r²SCAN did GaV₄S₈ in our tests, though most such metals had no gap in HSE06 either.", "r²SCAN can give a metal moments that are too large, or that the real one lacks, and can choose the wrong order.", "r²SCAN's large moments on Cr made several metals' volumes over 5% too large in our tests."], "caution": "The crystal's structure or ground state is in some doubt; see the notes after the results.", "structure": {"cell": {"a": 10.573}, "sites": [["Zn", "4a", 0, 0, 0], ["Cr", "4c", 0.25, 0.25, 0.25], ["Cr", "16e", 0.625, 0.625, 0.625], ["Se", "16e", 0.3847, 0.3847, 0.3847], ["Se", "16e", 0.8656, 0.8656, 0.8656]], "relaxed_in": "r²SCAN", "starting_structure": "a calculated one from the Alexandria database"}, "values": {"plasma_frequency_eV": 1.35, "rms_fermi_velocity_1e5_m_per_s": 1.89, "resistivity_times_mean_free_path_1e-16_ohm_m2": 54.4, "spin_polarisation_of_current_percent": 100}, "ground_state": {"method": "r²SCAN", "program": "dft", "energy_above_hull_meV_per_atom": 27, "magnetic_order": "ferromagnetic"}, "notes_on_the_results": {"notes": ["The mean plasma frequency is 1.35 eV for the majority spin and 0.00 eV for the minority spin, which add in squares. In these sums the two spins have 0.41 and 0.00 states per eV and atom. With one relaxation time, the current's spin polarisation is 100%, in favour of the majority spin.", "The remaining notes are on the crystal's structure and ground state.", "The gap depends on the magnetic order: on the k-points of the final runs in r²SCAN, an order with opposed spins at +19.4 meV per Cr has a gap of about 0.4 eV, where the given order has none.", "The Cr ions lie on a symmetry axis and, by a rough count from the net moment, may have their d level partly filled, and no run started from a Jahn–Teller distortion that alternates from ion to ion. So r²SCAN could have missed a gap that needs such a distortion, or an order of the orbitals or charges.", "The ground state's Fermi level lies about 0.4 eV below a gap of about 0.3 eV, with 1 hole between them for every 14 atoms."]}, "run_times": {"this_property": ["r²SCAN single point with band energies, 3 runs (14 atoms, 7×7×7 k-mesh, spin-polarised): from 25 s (bands at 35 k-points) to 1.8 min (bands at 320 k-points) on 16 vCPUs (AMD EPYC), summing to 2.6 min.", "BoltzTraP2, band interpolation and Boltzmann transport, 2 runs (14 atoms, 5 bands): 2 s (20 irreducible k-points) and 3 s (35 irreducible k-points) on 4 vCPUs (AMD EPYC).", "Together these used 42 vCPU-minutes."]}}